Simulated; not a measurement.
{"formula": "NaMg2TcN4", "space_group": "Pmn2_1", "property": "band gap under pressure", "method": {"name": "r²SCAN, from cells of slightly less and more volume with the shape and atoms relaxed, at 0 K", "program": "dft", "known_error": "In our tests of r²SCAN on nine mostly stiff crystals without moments, the gap's dE/d ln V was on average 1.0 eV from the measured one and its dE/dP 7 meV per GPa, though a soft crystal's error per GPa can be many times that."}, "notes": ["The remaining notes are on the crystal's structure and ground state.", "The gap in r²SCAN is typically 20 to 30% too narrow, by our tests."], "structure": {"cell": {"a": 7.127, "b": 5.668, "c": 5.356}, "sites": [["Na", "2a", 0, 0.1695, 0], ["Mg", "4b", 0.2454, 0.3241, 0.4852], ["Tc", "2a", 0, 0.8123, 0.4762], ["N", "2a", 0, 0.1275, 0.5431], ["N", "2a", 0, 0.771, 0.1436], ["N", "4b", 0.2049, 0.6717, 0.6011]], "relaxed_in": "r²SCAN", "starting_structure": "a calculated one from the Alexandria database"}, "values": {"gap_slope_with_pressure_meV_per_GPa": 21.3, "gap_slope_with_log_volume_eV": -2.08, "least_direct_gap_slope_with_log_volume_eV": -2.06, "hydrostatic_bulk_modulus_GPa": 97.4}, "ground_state": {"method": "r²SCAN", "program": "dft", "energy_above_hull_meV_per_atom": 0, "band_gap_eV": 2.35, "magnetic_order": "none"}, "notes_on_the_results": {"notes": ["With 2% less and more volume (steps of 0.02 in ln V), and the shape and atoms relaxed, the pressure changes by +2.02 and −1.88 GPa, which is a bulk modulus of 97.4 GPa. Each 1% of volume changes a by 0.18%, b by 0.36% and c by 0.47%.", "The r²SCAN gap changes by +41 meV when squeezed and by −42 meV when stretched, so dE/d ln V is −2.08 eV and dE/dP is 21.3 meV per GPa.", "The gap stays direct, so the least direct gap has nearly the same slope."]}, "run_times": {"this_property": ["r²SCAN relaxation in a fixed cell, 8 runs (16 atoms, 200 k-points): from 7 s (2 steps) to 24 s (3 steps) on 16 vCPUs, summing to 2.3 min.", "r²SCAN single point with band energies, 3 runs (16 atoms, 48 k-points, bands at 45 k-points): 10 to 11 s each on 4 vCPUs (AMD EPYC), summing to 32 s.", "Together these used 39 vCPU-minutes."]}}